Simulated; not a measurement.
{"formula": "Ca2WMoO6", "space_group": "P2_1/c", "property": "band gap and magnetic moments under pressure", "method": {"name": "r²SCAN+U (U = 3 eV on W and 2.7 eV on Mo), from cells of slightly less and more volume with the shape and atoms relaxed, at 0 K", "program": "dft", "known_error": "In our tests of r²SCAN on nine mostly stiff crystals without moments, the gap's dE/d ln V was on average 1.0 eV from the measured one and its dE/dP 7 meV per GPa, though a soft crystal's error per GPa can be many times that, and those tests say nothing of a magnet's slopes."}, "notes": ["The slopes leave out spin–orbit coupling, which can change them.", "The remaining notes are on the crystal's structure and ground state.", "The gap in r²SCAN+U may be too narrow, but a U on Mo or W can also open a gap in a crystal that is really a metal.", "The magnetic orders were compared without spin–orbit coupling, which is strong on W, and can change which is lowest.", "r²SCAN+U can choose the wrong magnetic order, or give one to a crystal that really has none."], "caution": "The crystal's structure or ground state is in some doubt; see the notes after the results.", "values": {"gap_slope_with_pressure_meV_per_GPa": -7.7, "gap_slope_with_log_volume_eV": 1.35, "least_direct_gap_slope_with_log_volume_eV": 1.55, "log_moment_slope_with_log_volume": 0.29, "hydrostatic_bulk_modulus_GPa": 175}, "structure": {"cell": {"a": 5.447, "b": 5.655, "c": 9.563, "beta": 124.41}, "sites": [["Ca", "4e", 0.2398, 0.0529, 0.7508], ["W", "2a", 0, 0, 0], ["Mo", "2d", 0.5, 0, 0.5], ["O", "4e", 0.1322, 0.2094, 0.44], ["O", "4e", 0.2418, 0.6903, 0.4555], ["O", "4e", 0.3421, 0.041, 0.2425]], "relaxed_in": "r²SCAN+U (U = 3 eV on W and 2.7 eV on Mo)", "starting_structure": "a calculated one from the Alexandria database"}, "ground_state": {"method": "r²SCAN+U", "program": "dft", "energy_above_hull_meV_per_atom": 20, "band_gap_eV": 1.38, "band_gap_with_spin_orbit_eV": 1.35, "magnetic_order": "antiferromagnetic"}, "notes_on_the_results": {"notes": ["With 2% less and more volume (steps of 0.02 in ln V), and the shape and atoms relaxed, in the same magnetic order, the pressure changes by +3.64 and −3.35 GPa, which is a bulk modulus of 175 GPa. Each 1% of volume changes a by 0.37%, b by 0.27% and c by 0.35%, and the angles too.", "The r²SCAN+U gap changes by −27 meV when squeezed and by +27 meV when stretched, so dE/d ln V is 1.35 eV and dE/dP is −7.7 meV per GPa.", "The least direct gap changes by −32 meV when squeezed and by +31 meV when stretched, so its dE/d ln V is 1.55 eV and its dE/dP is −8.9 meV per GPa.", "The integral of the spin density's size, which is 0.38 μB per atom, changes by −0.59% when squeezed and by +0.58% when stretched, so d ln m/d ln V is 0.29.", "The remaining notes are on the crystal's structure and ground state.", "The lowest calculated mixture of competing phases rests on the fitted energy of Mo, with which that metal's compounds are usually off by 0.1 eV for each of its atoms, and seldom by over 0.3. Alloys and other metal-rich compounds of Mo are left out in r²SCAN+U, and one of them might lower the mixture.", "In its magnetic order, a distortion shifts atoms by up to 0.03 Å, which is averaged out in the structure that is given."]}, "run_times": {"this_property": ["r²SCAN+U relaxation in a fixed cell, 9 runs (40 atoms, 90 k-points, spin-polarised): from 52 s (1 step) to 3.2 min (6 steps) on 16 vCPUs (AMD EPYC), summing to 20 min.", "r²SCAN+U single point with band energies, 3 runs (40 atoms, 90 k-points, bands at 57 k-points, spin-polarised): 72 to 81 s each on 16 vCPUs (AMD EPYC), summing to 3.9 min.", "Together these used 6.5 vCPU-hours."]}}